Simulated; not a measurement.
{"material": "amorphous Al₃₂Y₃₀Hf₂₉Sc₉ oxide", "family": "amorphous high-κ oxides", "design": {"base": "Al", "second": "Y", "second_percent": 30, "third": "Sc", "third_percent": 9, "fourth": "Hf", "fourth_percent": 29, "nitrogen": 0}, "nominal_atomic_percent": {"Al": 12.1, "Hf": 10.96, "O": 62.19, "Sc": 3.4, "Y": 11.34}, "method": "One cell of this glass, which learned potentials quenched from the melt and DFT then relaxed. One cell's values scatter about the glass's. Springs kept the hot anions from pairing. So fast a quench leaves more disorder than a real glass has, and the composition may really crystallise or unmix. VASP then calculated the cells in r²SCAN+rVV10 at one k-point, without spin. A cell counts as relaxed if no force is over 0.15 eV/Å. A learned potential proposes how the ions follow a strain or a field, and directions in which it slides are pinned. That can leave one cell's modulus a fifth too high. The moduli are Voigt's averages, an upper bound. Neighbours are counted within 1.32 times the cation's usual distance to its three nearest anions, and their means are over the cations. The mean bond length averages each kind of bond's median. The formation energy is from the elements' crystals and molecules, whose runs had their own cutoff and k-meshes, with no correction. The electrons' responses are plain r²SCAN's. The spectrum is of independent electrons on a finer mesh, with the empty bands raised by HSE06's shift. Tauc's line is fitted where α is 30,000 to 200,000 per cm, and no gap is given where it ends well below the cells' lowest transitions. The index is at 633 nm, from ε∞ in a finite field, with that spectrum's dispersion.", "check_against_measurements": {"summary": "Against measurements on dense films and bulk glasses of oxides and oxynitrides, this method's mean error, and its root-mean-square error in a change, were: density 1% low and 5% (45 cases); Young's modulus 18% low and 21% (29 cases); index 1% high and 3% (34 cases); dielectric constant κ 3% low and 37% (76 cases); Tauc gap 13% low and 23% (31 cases, and 1 with no value). Over amorphous materials of all sorts, they were 1% high and 2% for 50 bond lengths, and 1% high and 13% for 53 coordination numbers. No formation energy or thermal conductivity was compared.", "properties": {"density": {"bar": "met", "least_change_taken_as_resolved": "12%"}, "Young's modulus": {"bar": "missed, with an error in a change of 21% (23% among films), against a bar of 11% and 64% for predicting no change", "least_change_taken_as_resolved": "26%"}, "refractive index": {"bar": "missed, with an error in a change of 4.1% among films, against a bar of 3.5% and 19% for predicting no change", "least_change_taken_as_resolved": "7%"}, "dielectric constant κ": {"bar": "missed, with an error in a change of 37% (45% among films), against a bar of 15% and 90% for predicting no change", "least_change_taken_as_resolved": "57%"}, "Tauc gap": {"bar": "missed, with an error in a change of 23%, against a bar of 9% and 39% for predicting no change", "least_change_taken_as_resolved": "26%"}, "mean bond length": {"bar": "missed, with an error in a change of 2.7% among films, against a bar of 2% and 22% for predicting no change", "least_change_taken_as_resolved": "4%"}, "mean coordination number": {"bar": "missed, with an error in a change of 13% (15% among films), against a bar of 10% and 69% for predicting no change", "least_change_taken_as_resolved": "17%"}}}, "atoms_in_the_cell": {"Al": 12, "Hf": 11, "O": 64, "Sc": 4, "Y": 12}, "density_g_per_cm3": 6.092, "youngs_modulus_gpa": 143.49, "mean_coordination": 6.077, "mean_bond_length_angstrom": 2.115, "formation_energy_ev_per_atom": -3.654, "static_dielectric_constant": 15.937, "refractive_index": 1.966, "tauc_gap_ev": 5.601, "bulk_modulus_gpa": 135.184, "shear_modulus_gpa": 54.225, "electronic_dielectric_constant": 3.768, "hse06_gap_between_levels_at_gamma_ev": 5.41, "failures": [], "structure_from_the_learned_potential": {"cubic_cell_side_angstrom": 10.755, "positions_angstrom": {"Al": [[9.956, 6.465, 0.815], [0.412, 8.129, 2.627], [9.286, 1.161, 8.551], [0.925, 6.572, 8.659], [8.963, 1.31, 1.776], [7.883, 7.782, 9.509], [1.276, 9.346, 4.788], [6.554, 2.626, 10.015], [8.876, 6.837, 4.588], [3.937, 0.724, 10.724], [5.212, 9.282, 8.414], [3.575, 7.033, 8.208]], "Hf": [[3.565, 0.448, 5.331], [8.324, 9.185, 2.697], [5.651, 5.685, 3.748], [8.314, 3.8, 5.094], [8.934, 9.135, 6.747], [3.907, 3.741, 9.178], [1.027, 1.837, 10.172], [3.698, 3.608, 5.198], [2.341, 8.311, 0.045], [1.383, 0.373, 2.237], [7.79, 4.06, 1.689]], "O": [[2.43, 6.45, 9.689], [4.668, 10.42, 6.96], [1.709, 4.185, 5.059], [4.661, 5.629, 8.871], [7.557, 1.891, 5.265], [8.882, 7.731, 0.247], [6.608, 8.894, 1.894], [3.787, 7.498, 1.163], [8.901, 0.503, 6.996], [9.475, 7.461, 2.874], [1.297, 7.71, 4.083], [7.67, 1.376, 9.261], [4.032, 4.599, 3.336], [7.78, 6.334, 8.625], [10.117, 2.906, 5.526], [6.947, 9.509, 7.247], [3.123, 10.009, 0.731], [6.257, 8.367, 9.836], [8.211, 0.391, 3.203], [8.817, 10.334, 0.944], [0.713, 1.61, 3.599], [9.713, 7.356, 6.077], [6.534, 5.708, 1.856], [0.764, 9.309, 1.168], [10.691, 0.245, 9.21], [2.639, 9.408, 5.922], [2.034, 1.256, 6.407], [0.817, 8.379, 9.263], [10.253, 2.637, 8.765], [3.173, 3.737, 7.293], [6.78, 3.765, 3.532], [7.43, 2.032, 1.078], [5.0, 5.034, 5.623], [10.605, 1.384, 1.016], [4.908, 2.036, 5.776], [5.183, 0.454, 1.541], [2.468, 1.633, 0.999], [7.348, 4.167, 10.412], [2.088, 6.966, 7.266], [0.051, 9.848, 6.069], [8.962, 8.934, 8.74], [1.564, 3.999, 2.01], [7.987, 8.712, 4.732], [0.885, 6.897, 1.355], [5.76, 3.13, 8.406], [9.481, 4.95, 1.441], [0.204, 5.245, 7.588], [2.547, 10.204, 3.605], [5.189, 0.02, 9.494], [5.057, 7.609, 7.343], [3.764, 4.676, 0.425], [9.145, 2.809, 2.897], [1.832, 3.607, 9.699], [9.813, 5.24, 4.395], [10.69, 9.797, 3.427], [5.255, 10.404, 4.283], [5.016, 7.539, 3.875], [2.573, 0.895, 9.339], [4.801, 2.406, 10.609], [3.692, 2.061, 3.673], [7.364, 5.972, 4.996], [10.641, 5.844, 10.015], [3.503, 8.694, 9.02], [7.999, 4.091, 7.016]], "Sc": [[10.13, 9.407, 10.352], [1.741, 5.158, 0.403], [3.425, 3.244, 1.947], [0.257, 3.605, 3.508]], "Y": [[6.703, 10.436, 0.219], [9.716, 0.889, 4.867], [1.046, 3.169, 7.038], [4.437, 9.257, 2.479], [6.421, 1.197, 7.167], [9.152, 4.631, 8.845], [0.873, 6.188, 5.616], [6.26, 5.416, 7.329], [5.731, 8.707, 5.568], [5.294, 6.359, 0.211], [6.129, 1.526, 3.527], [1.863, 10.09, 7.818]]}}, "structure_relaxed_by_dft": {"cubic_cell_side_angstrom": 10.75, "positions_angstrom": {"Al": [[9.955, 6.461, 0.804], [0.406, 8.123, 2.622], [9.285, 1.158, 8.545], [0.924, 6.571, 8.653], [8.953, 1.308, 1.776], [7.881, 7.786, 9.497], [1.272, 9.35, 4.779], [6.554, 2.62, 10.022], [8.882, 6.839, 4.588], [3.938, 0.727, 10.732], [5.217, 9.277, 8.418], [3.572, 7.025, 8.224]], "Hf": [[3.556, 0.447, 5.317], [8.326, 9.185, 2.707], [5.658, 5.676, 3.752], [8.313, 3.801, 5.093], [8.922, 9.134, 6.739], [3.902, 3.733, 9.18], [1.029, 1.838, 10.16], [3.696, 3.599, 5.195], [2.333, 8.306, 0.046], [1.377, 0.373, 2.219], [7.793, 4.06, 1.682]], "O": [[2.432, 6.442, 9.682], [4.644, 10.419, 6.973], [1.708, 4.186, 5.047], [4.658, 5.621, 8.875], [7.559, 1.891, 5.266], [8.877, 7.728, 0.242], [6.605, 8.894, 1.9], [3.786, 7.494, 1.159], [8.893, 0.494, 6.993], [9.469, 7.451, 2.875], [1.299, 7.714, 4.074], [7.674, 1.372, 9.262], [4.047, 4.574, 3.331], [7.792, 6.344, 8.602], [10.116, 2.912, 5.52], [6.929, 9.496, 7.26], [3.094, 10.015, 0.739], [6.254, 8.363, 9.832], [8.205, 0.397, 3.202], [8.816, 10.333, 0.951], [0.706, 1.609, 3.593], [9.72, 7.362, 6.076], [6.542, 5.71, 1.862], [0.751, 9.3, 1.169], [10.695, 0.249, 9.203], [2.647, 9.401, 5.903], [2.031, 1.263, 6.392], [0.813, 8.372, 9.267], [10.249, 2.637, 8.757], [3.177, 3.742, 7.283], [6.785, 3.767, 3.529], [7.421, 2.035, 1.068], [5.017, 5.015, 5.619], [10.598, 1.382, 1.014], [4.916, 2.03, 5.758], [5.167, 0.456, 1.54], [2.467, 1.635, 0.99], [7.329, 4.177, 10.402], [2.086, 6.985, 7.266], [0.054, 9.845, 6.06], [8.951, 8.954, 8.742], [1.575, 3.981, 2.005], [7.989, 8.717, 4.742], [0.886, 6.898, 1.346], [5.748, 3.117, 8.411], [9.492, 4.937, 1.422], [0.207, 5.247, 7.579], [2.534, 10.208, 3.6], [5.186, 0.024, 9.498], [5.048, 7.598, 7.351], [3.76, 4.67, 0.424], [9.134, 2.807, 2.892], [1.824, 3.614, 9.68], [9.808, 5.241, 4.398], [10.671, 9.795, 3.417], [5.246, 10.393, 4.286], [5.012, 7.53, 3.875], [2.587, 0.91, 9.331], [4.801, 2.41, 10.623], [3.672, 2.043, 3.677], [7.367, 5.979, 4.987], [10.64, 5.845, 10.003], [3.508, 8.689, 9.032], [7.991, 4.077, 7.018]], "Sc": [[10.123, 9.41, 10.344], [1.742, 5.152, 0.409], [3.442, 3.229, 1.942], [0.265, 3.598, 3.502]], "Y": [[6.7, 10.428, 0.225], [9.709, 0.889, 4.872], [1.046, 3.171, 7.036], [4.434, 9.249, 2.483], [6.413, 1.195, 7.171], [9.15, 4.631, 8.836], [0.887, 6.193, 5.615], [6.252, 5.403, 7.337], [5.706, 8.699, 5.575], [5.304, 6.357, 0.216], [6.124, 1.527, 3.548], [1.893, 10.075, 7.813]]}}, "run_times": ["melt and quench on the learned potential PET-MAD-S 1.6 (with VASP's single points, to correct its pressure), 6 runs (98 to 103 atoms): 7,911 to 9,289 s each on 4 vCPUs (AMD EPYC).", "r²SCAN+rVV10 relaxation in VASP, 6 runs (98 to 103 atoms): 396 to 869 s each on 16 vCPUs (AMD EPYC, Intel Xeon).", "r²SCAN response to a field in VASP, 4 runs (98 to 103 atoms): 1,201 to 2,262 s each on 16 vCPUs (AMD EPYC, Intel Xeon).", "r²SCAN+rVV10 force constants in VASP, 4 runs (98 to 103 atoms): 828 to 1,056 s each on 16 vCPUs (AMD EPYC).", "r²SCAN+rVV10 elastic constants in VASP, 6 runs (98 to 103 atoms): 950 to 3,260 s each on 16 vCPUs (AMD EPYC, Intel Xeon).", "HSE06 levels in VASP, 4 runs (98 to 103 atoms): 268 to 323 s each on 16 vCPUs (AMD EPYC).", "r²SCAN optical spectrum in VASP, 4 runs (98 to 103 atoms): 774 to 1,073 s each on 16 vCPUs (AMD EPYC)."]}